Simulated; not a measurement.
{"material": "amorphous SiO₂/largely crystalline HfO₂ with an oxide layer of 50% Po and 50% Zr", "family": "dipole layers between amorphous silica and largely crystalline hafnia", "design": {"dopant": "Zr", "codopant": "Po", "share": 50}, "added_cations_1e14_per_cm2": {"Po": 3.63, "Zr": 3.63}, "method": "Learned potentials made this structure. NEP89 quenched the two films, and PET-MAD relaxed them, and then, with every mass set to 25 u, melted the middle of the stack at 5000 K, held it at 3200 K for 4.5 ps, cooled it to 1400 K in 9 ps and then to 100 K, and relaxed it. r²SCAN at 500 eV (PAW, Γ point, dipole correction) then relaxed it for up to 12 steps, towards 0.12 eV/Å. Atoms tagged 0 stayed where the potentials put them, and those tagged 2 moved as one body. The undoped stacks' and crystalline oxides' values were calculated beforehand in the DFT code, with the same PAW files. A threshold shift is the vacuum step of a blank, which is the same stack with a layer of HfO₂, less this stack's.", "check_against_measurements": "This method missed its check: for six elements, differences between mean shifts were 0.32 V off, where 0.25 was allowed and predicting no change gives 0.44. That supports a large change's direction, and not its size. The other quantities are unchecked. No measured shift was compared for Po. No measured shift was compared for Zr.", "limits": "There is no silicon channel, gate metal or fixed charge, and the layer was put at the interface by hand. The potentials have no explicit long-range electrostatics. PET-MAD's energies favour large dipoles more than r²SCAN's do, so it probably exaggerates differences between layers. The slab's free faces can set its gap. The melt's height is fixed by an assumed volume for each oxide, which the added thickness mostly repeats.", "note": "This is one small glass. Its step scatters from glass to glass by 0.6 to 1.2 V, depending on the layer, so only the mean of many is a prediction. A state's shares are as the DFT code divides it among the atoms, and another division would give other shares.", "zero_of_the_shifts": "The blank only adds HfO₂ to HfO₂, which should shift nothing, yet its vacuum step lies 0.26 ± 0.05 V from that of the stack with no layer, for an unknown cause. So the zero of these shifts is unsure by about that much, and those from the blank were mostly more negative than the measured ones.", "threshold_shift_of_all_cells_V": {"mean": -0.656, "standard_error": 0.065, "cells": 125, "mean_from_the_stack_with_no_layer": -0.385}, "r2SCAN": {"vacuum_step_hafnia_less_silica_eV": -2.013, "slab_gap_eV": 3.452, "highest_filled_state_shares": {"Si": 0.03, "O": 0.95, "Hf": 0.0, "Po": 0.01, "Zr": 0.01}, "lowest_empty_state_shares": {"Si": 0.0, "O": 0.47, "Hf": 0.06, "Po": 0.41, "Zr": 0.06}, "threshold_shift_V": 0.746, "largest_force_left_eV_per_angstrom": 0.117, "dopants": {"Po": {"effective_coordination_number": 4.22, "oxygen_bond_angstrom": 2.145, "share_of_its_oxygens_on_Si": 0.22, "share_of_its_oxygens_on_Hf": 0.61}, "Zr": {"effective_coordination_number": 5.16, "oxygen_bond_angstrom": 2.078, "share_of_its_oxygens_on_Si": 0.38, "share_of_its_oxygens_on_Hf": 0.46}}, "Si_O_Si_bridges": 41, "oxygens_on_one_Si": 14, "O_O_bonds": 0}, "structure_from_the_learned_potentials": {"cell_angstrom": [10.5, 10.5, 29.0], "elements": "Si O Si O O O O O O Si O O Si O O O Si O O O Si O O O Si O O O O O Si O Si Si Si Si Si Si O O O O O Si Si O O O Si O O Si O Si Si O O Si O Si O O O O Si O O O O O Si O O O O Hf O O O O Hf O O Hf O Hf Hf O O O O O Hf O Hf O Hf O Hf Hf Hf O Hf O Hf O Hf O Hf O O Hf O O Hf O Hf O O O O O O Hf Hf Hf Hf O O O O Hf O O O O O O O O O Hf O O O O O Po O Po O O Zr Zr O Po Po O O O Zr O O O O O O Zr", "tags": "110101100111101110000000111110101111000111001001001010011001101110010001122221121222121211112112111212122211222112112211121112211222222211112212111111111111111111111111", "positions_angstrom": [[9.096, 5.967, 11.507], [7.763, 2.63, 12.786], [9.562, 9.841, 6.385], [0.34, 9.197, 12.0], [8.583, 8.67, 5.777], [7.847, 2.176, 10.205], [10.137, 2.114, 11.595], [3.155, 3.699, 7.941], [9.185, 4.072, 5.681], [4.393, 4.014, 10.709], [2.231, 0.336, 9.888], [1.54, 0.97, 13.018], [7.887, 8.077, 9.614], [2.905, 9.26, 7.673], [3.904, 8.751, 10.092], [5.562, 3.355, 9.756], [2.619, 9.387, 9.283], [1.441, 1.63, 7.376], [7.373, 2.01, 5.86], [2.531, 6.176, 7.39], [7.741, 3.559, 6.312], [5.068, 5.57, 7.67], [2.299, 7.861, 5.45], [6.284, 1.317, 8.132], [7.333, 1.283, 13.603], [1.218, 3.042, 9.623], [9.386, 8.702, 9.722], [3.98, 6.221, 16.22], [5.254, 8.503, 12.372], [8.574, 0.166, 7.402], [7.564, 8.09, 14.676], [7.752, 3.458, 7.967], [3.792, 8.377, 11.666], [6.82, 2.604, 9.037], [9.647, 6.253, 14.719], [6.698, 9.178, 12.072], [7.122, 0.737, 6.875], [2.515, 6.272, 5.773], [0.587, 4.054, 7.396], [8.621, 0.882, 14.495], [2.896, 9.439, 12.44], [3.701, 5.24, 9.846], [2.121, 0.061, 5.472], [1.067, 1.28, 5.807], [1.449, 9.856, 13.033], [4.037, 5.784, 5.296], [10.129, 0.573, 5.473], [1.436, 8.356, 9.686], [3.575, 5.255, 8.225], [0.416, 9.106, 6.897], [9.206, 6.039, 13.15], [7.108, 8.424, 6.476], [10.466, 6.707, 11.045], [5.492, 5.781, 6.11], [1.964, 9.177, 6.347], [6.943, 9.076, 10.484], [3.296, 6.879, 12.083], [1.657, 3.068, 8.112], [7.347, 8.009, 8.036], [8.723, 2.816, 11.416], [7.942, 6.704, 10.548], [6.373, 9.893, 6.317], [5.118, 4.667, 12.048], [3.368, 2.914, 11.316], [0.162, 8.269, 10.647], [0.985, 2.749, 5.098], [1.237, 5.369, 5.225], [6.782, 0.223, 12.519], [6.233, 7.219, 5.844], [6.572, 4.59, 5.784], [0.334, 4.105, 5.795], [1.367, 9.378, 14.585], [6.314, 6.537, 17.957], [2.379, 8.201, 22.081], [0.616, 3.268, 23.897], [4.128, 7.088, 22.368], [5.874, 5.681, 21.882], [0.657, 1.572, 20.214], [4.159, 1.59, 20.156], [7.632, 0.461, 23.833], [5.752, 0.104, 19.72], [4.124, 3.272, 23.895], [0.622, 0.459, 23.839], [4.122, 1.837, 22.37], [0.687, 4.314, 19.997], [0.628, 7.085, 22.375], [9.39, 5.408, 19.807], [7.62, 3.271, 23.892], [0.371, 1.166, 16.06], [2.391, 1.551, 18.188], [2.029, 6.686, 18.003], [0.673, 6.832, 20.242], [9.37, 4.42, 23.47], [5.662, 1.315, 17.949], [5.899, 5.407, 19.744], [2.366, 0.424, 21.885], [9.363, 0.187, 19.778], [4.215, 4.234, 19.873], [7.748, 2.822, 18.529], [2.37, 4.42, 23.47], [2.348, 0.175, 19.724], [5.872, 2.952, 22.075], [0.492, 8.089, 18.618], [4.12, 5.712, 23.836], [0.618, 1.834, 22.368], [4.134, 8.52, 23.896], [7.697, 8.101, 18.625], [7.583, 6.842, 20.241], [5.873, 4.422, 23.464], [7.628, 8.52, 23.894], [5.878, 8.204, 22.073], [5.549, 10.493, 16.263], [9.356, 4.031, 18.352], [9.371, 5.68, 21.889], [2.43, 5.496, 19.78], [6.006, 3.98, 17.993], [9.381, 9.673, 23.466], [9.382, 8.202, 22.081], [2.435, 4.161, 18.201], [4.026, 9.577, 19.692], [7.558, 9.537, 20.045], [0.633, 8.517, 23.902], [3.742, 0.903, 15.565], [4.105, 2.841, 18.388], [0.624, 2.896, 18.5], [7.623, 1.836, 22.364], [5.881, 9.67, 23.465], [7.586, 4.295, 20.031], [0.623, 9.517, 20.063], [5.875, 0.428, 21.882], [7.619, 5.713, 23.842], [7.628, 7.087, 22.369], [4.125, 0.461, 23.838], [2.369, 2.948, 22.085], [9.376, 0.427, 21.878], [2.364, 5.676, 21.886], [6.904, 9.382, 15.376], [9.334, 9.28, 18.234], [4.148, 6.707, 20.162], [9.078, 7.732, 15.171], [0.622, 5.709, 23.847], [2.379, 9.67, 23.47], [7.524, 1.549, 20.143], [9.37, 2.955, 22.076], [7.906, 2.909, 16.421], [3.712, 3.36, 16.311], [6.651, 6.793, 15.1], [4.235, 2.719, 14.455], [0.69, 6.062, 15.167], [4.529, 5.983, 13.507], [8.907, 4.41, 11.179], [6.09, 9.284, 17.968], [6.841, 5.044, 16.17], [2.147, 5.057, 16.181], [9.359, 6.793, 18.328], [9.641, 2.6, 15.229], [4.167, 7.674, 17.646], [7.658, 8.332, 13.064], [3.019, 4.722, 14.186], [5.723, 4.248, 14.721], [1.953, 0.001, 16.091], [0.71, 3.625, 16.514], [6.075, 1.472, 14.698], [1.831, 9.453, 17.83], [9.42, 1.569, 18.346], [8.742, 5.153, 15.544], [4.019, 9.139, 16.214], [1.638, 1.821, 11.099]]}, "structure_after_r2SCAN": {"cell_angstrom": [10.5, 10.5, 29.0], "elements": "Si O Si O O O O O O Si O O Si O O O Si O O O Si O O O Si O O O O O Si O Si Si Si Si Si Si O O O O O Si Si O O O Si O O Si O Si Si O O Si O Si O O O O Si O O O O O Si O O O O Hf O O O O Hf O O Hf O Hf Hf O O O O O Hf O Hf O Hf O Hf Hf Hf O Hf O Hf O Hf O Hf O O Hf O O Hf O Hf O O O O O O Hf Hf Hf Hf O O O O Hf O O O O O O O O O Hf O O O O O Po O Po O O Zr Zr O Po Po O O O Zr O O O O O O Zr", "tags": "110101100111101110000000111110101111000111001001001010011001101110010001122221121222121211112112111212122211222112112211121112211222222211112212111111111111111111111111", "positions_angstrom": [[9.122, 5.91, 11.325], [7.762, 2.608, 12.694], [9.562, 9.841, 6.385], [0.393, 9.092, 11.873], [8.583, 8.67, 5.777], [7.883, 2.093, 10.147], [10.153, 2.128, 11.638], [3.155, 3.699, 7.941], [9.185, 4.072, 5.681], [4.413, 3.978, 10.656], [2.216, 0.287, 9.886], [1.506, 0.882, 12.988], [7.923, 8.063, 9.55], [2.905, 9.26, 7.673], [3.948, 8.742, 10.046], [5.587, 3.328, 9.727], [2.645, 9.355, 9.262], [1.441, 1.63, 7.376], [7.373, 2.01, 5.86], [2.531, 6.176, 7.39], [7.741, 3.559, 6.312], [5.068, 5.57, 7.67], [2.299, 7.861, 5.45], [6.284, 1.317, 8.132], [7.321, 1.209, 13.419], [1.211, 3.023, 9.628], [9.425, 8.67, 9.651], [3.927, 6.146, 15.888], [5.309, 8.415, 12.289], [8.574, 0.166, 7.402], [7.59, 7.971, 14.412], [7.752, 3.458, 7.967], [3.828, 8.349, 11.609], [6.84, 2.582, 9.014], [9.67, 6.166, 14.512], [6.711, 9.151, 11.926], [7.122, 0.737, 6.875], [2.515, 6.272, 5.773], [0.587, 4.054, 7.396], [8.617, 0.707, 14.23], [2.968, 9.46, 12.363], [3.697, 5.219, 9.843], [2.121, 0.061, 5.472], [1.067, 1.28, 5.807], [1.471, 9.756, 12.912], [4.037, 5.784, 5.296], [10.129, 0.573, 5.473], [1.498, 8.275, 9.604], [3.575, 5.255, 8.225], [0.416, 9.106, 6.897], [9.238, 6.016, 12.948], [7.108, 8.424, 6.476], [10.506, 6.599, 10.843], [5.492, 5.781, 6.11], [1.964, 9.177, 6.347], [6.954, 9.072, 10.354], [3.262, 6.894, 12.044], [1.657, 3.068, 8.112], [7.347, 8.009, 8.036], [8.734, 2.787, 11.334], [7.954, 6.676, 10.441], [6.373, 9.893, 6.317], [5.144, 4.645, 11.963], [3.407, 2.851, 11.279], [0.206, 8.175, 10.525], [0.985, 2.749, 5.098], [1.237, 5.369, 5.225], [6.703, 0.209, 12.322], [6.233, 7.219, 5.844], [6.572, 4.59, 5.784], [0.334, 4.105, 5.795], [1.358, 9.192, 14.421], [6.3, 6.346, 17.564], [2.348, 7.984, 21.679], [0.585, 3.05, 23.494], [4.097, 6.87, 21.966], [5.843, 5.463, 21.48], [0.651, 1.357, 19.796], [4.121, 1.372, 19.766], [7.602, 0.243, 23.431], [5.74, -0.106, 19.349], [4.093, 3.054, 23.493], [0.592, 0.241, 23.437], [4.091, 1.619, 21.968], [0.651, 4.099, 19.612], [0.597, 6.867, 21.973], [9.367, 5.194, 19.416], [7.589, 3.053, 23.49], [0.35, 1.016, 15.833], [2.397, 1.311, 17.77], [2.022, 6.481, 17.671], [0.632, 6.619, 19.852], [9.34, 4.203, 23.067], [5.654, 1.131, 17.594], [5.883, 5.201, 19.343], [2.336, 0.206, 21.482], [9.335, -0.032, 19.385], [4.2, 4.032, 19.504], [7.721, 2.612, 18.148], [2.339, 4.202, 23.068], [2.316, -0.039, 19.342], [5.841, 2.734, 21.672], [0.46, 7.879, 18.24], [4.09, 5.494, 23.434], [0.587, 1.616, 21.965], [4.104, 8.302, 23.494], [7.675, 7.899, 18.234], [7.551, 6.636, 19.84], [5.842, 4.204, 23.062], [7.597, 8.303, 23.492], [5.848, 7.986, 21.671], [5.503, 10.354, 15.924], [9.337, 3.82, 17.969], [9.34, 5.463, 21.487], [2.398, 5.278, 19.404], [5.983, 3.784, 17.624], [9.35, 9.455, 23.063], [9.351, 7.984, 21.679], [2.4, 3.928, 17.874], [4.002, 9.36, 19.297], [7.544, 9.319, 19.665], [0.602, 8.299, 23.5], [3.739, 0.786, 15.187], [4.093, 2.649, 18.02], [0.591, 2.692, 18.098], [7.593, 1.619, 21.961], [5.85, 9.452, 23.063], [7.562, 4.084, 19.64], [0.586, 9.296, 19.691], [5.845, 0.21, 21.48], [7.588, 5.495, 23.44], [7.597, 6.87, 21.967], [4.094, 0.243, 23.436], [2.338, 2.731, 21.682], [9.346, 0.209, 21.476], [2.334, 5.458, 21.484], [6.875, 9.233, 15.105], [9.314, 9.076, 17.847], [4.128, 6.514, 19.726], [9.067, 7.62, 15.008], [0.591, 5.492, 23.444], [2.349, 9.452, 23.068], [7.478, 1.331, 19.753], [9.339, 2.737, 21.674], [7.93, 2.761, 16.048], [3.687, 3.202, 16.0], [6.683, 6.643, 14.726], [4.253, 2.628, 14.157], [0.716, 6.013, 14.936], [4.484, 5.931, 13.408], [8.891, 4.36, 11.013], [6.037, 9.073, 17.63], [6.9, 4.886, 15.866], [2.143, 4.928, 15.883], [9.334, 6.579, 17.938], [9.68, 2.396, 14.89], [4.114, 7.578, 17.355], [7.77, 8.341, 12.837], [2.98, 4.592, 13.928], [5.69, 4.142, 14.522], [1.994, -0.098, 15.836], [0.698, 3.488, 16.135], [6.07, 1.401, 14.494], [1.856, 9.222, 17.511], [9.372, 1.359, 17.977], [8.8, 5.006, 15.258], [3.977, 9.018, 15.914], [1.648, 1.785, 11.068]]}, "run_times": ["melt and quench of 2 cells with the learned potential PET-MAD, 64 runs (168 atoms): 2,238 to 5,325 s each on 4 vCPUs (AMD EPYC, Intel Xeon).", "r²SCAN relaxation, 127 runs (168 atoms): 553 to 5,381 s each on 16 vCPUs (AMD EPYC, Intel Xeon).", "HSE06 single point, 4 runs (168 atoms): 785 to 1,457 s each on 16 vCPUs (AMD EPYC, Intel Xeon)."]}